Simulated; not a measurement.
{"formula": "YCuOS", "space_group": "P4/nmm", "property": "Seebeck coefficient against doping and temperature", "of": {"carriers": "electrons"}, "method": {"name": "Boltzmann equation at a constant relaxation time, on HSE06's bands with spin–orbit coupling, as our own script fitted them to its levels and r²SCAN's", "program": "The DFT code and BoltzTraP2 26.3.1", "known_error": "In our only tests with gaps over 1 eV in r²SCAN, on three oxides and TiCoSb, whose gaps reach 2.2 eV, it fell short of all 14 measured coefficients, typically by a third. Our checks add no k-points between the lines that a note describes, so a value can occasionally be off by several times what they show, above all where many bands cross near an edge, as in a supercell."}, "notes": ["Each mass is that of one parabolic band with as many electrons and the same conductivity or Seebeck coefficient.", "The values without an axis are for grains of all orientations side by side.", "While one sign of carrier conducts, the coefficient depends on how the relaxation time changes with energy, and not on its length. The second set of values has scattering in proportion to the density of states, which in doped crystals missed measurements by more, nearly always falling short, and sometimes had the wrong sign.", "Doping only moves the Fermi level in the static crystal's bands, which is crude at 10²¹ per cm³. Phonon drag and polarons are left out, and whether the crystal can be so doped or so heated isn't calculated.", "The remaining notes are on the crystal's structure and ground state.", "r²SCAN puts Cu's and Ag's filled d levels too high, so such a compound's gap is typically 0.6 to 1.1 eV too narrow, and can close."], "caution": "Some of these results are doubtful; see the notes after them.", "values": {"net_doping_per_cm3": [1e+18, 1e+19, 1e+20, 1e+21], "seebeck_coefficient_microvolt_per_K": {"300 K": [-366, -180, -56, null], "600 K": [-461, -268, -109, null], "900 K": [-524, -329, -157, null]}, "seebeck_coefficient_with_scattering_by_density_of_states_microvolt_per_K": {"300 K": [-316, -134, -21, null], "600 K": [-401, -208, -50, null], "900 K": [-453, -257, -82, null]}, "seebeck_coefficient_by_axis_microvolt_per_K": {"a": {"300 K": [-367, -181, -59, null], "600 K": [-465, -272, -115, null], "900 K": [-531, -336, -165, null]}, "c": {"300 K": [-360, -173, -43, null], "600 K": [-444, -249, -78, null], "900 K": [-490, -294, -110, null]}}, "conductivity_over_relaxation_time_1e18_per_ohm_m_s": {"300 K": [0.075, 0.74, 6.2, null], "600 K": [0.068, 0.67, 5.8, null], "900 K": [0.061, 0.6, 5.3, null]}, "conductivity_over_relaxation_time_by_axis_1e18_per_ohm_m_s": {"a": {"300 K": [0.09, 0.88, 7.7, null], "600 K": [0.083, 0.82, 7.3, null], "900 K": [0.076, 0.75, 6.8, null]}, "c": {"300 K": [0.047, 0.45, 3.2, null], "600 K": [0.039, 0.38, 2.8, null], "900 K": [0.031, 0.3, 2.3, null]}}, "fermi_level_above_the_conduction_band_bottom_eV": {"300 K": [-0.04, 0.03, 0.19, null], "600 K": [-0.15, -0.02, 0.17, null], "900 K": [-0.28, -0.09, 0.13, null]}, "conductivity_mass_in_electron_masses": {"300 K": [0.37, 0.38, 0.46, null], "600 K": [0.41, 0.42, 0.48, null], "900 K": [0.46, 0.47, 0.53, null]}, "seebeck_mass_in_electron_masses": {"300 K": [0.37, 0.37, 0.41, null], "600 K": [0.39, 0.39, 0.43, null], "900 K": [0.42, 0.43, 0.47, null]}, "highest_power_factor_over_relaxation_time_1e10_W_per_m_K2_s": {"300 K": 2.5, "600 K": 7.5, "900 K": 20}, "doping_at_that_power_factor_per_cm3": {"300 K": 2e+19, "600 K": 8e+20, "900 K": 9e+20}, "seebeck_coefficient_at_that_power_factor_microvolt_per_K": {"300 K": -135, "600 K": -52, "900 K": -81}, "with_a_coefficient_of_at_least_100_microvolt_per_K": {"highest_power_factor_over_relaxation_time_1e10_W_per_m_K2_s": {"600 K": 7.0, "900 K": 14}, "doping_at_that_power_factor_per_cm3": {"600 K": 7e+19, "900 K": 3e+20}, "seebeck_coefficient_at_that_power_factor_microvolt_per_K": {"600 K": -130, "900 K": -101}}, "gap_of_these_bands_eV": 2.72}, "structure": {"origin_choice": 2, "cell": {"a": 3.809, "c": 8.348}, "sites": [["Y", "2c", 0.25, 0.25, 0.3636], ["Cu", "2a", 0.75, 0.25, 0], ["O", "2b", 0.75, 0.25, 0.5], ["S", "2c", 0.25, 0.25, 0.8262]], "relaxed_in": "r²SCAN", "starting_structure": "a calculated one from the Open Quantum Materials Database"}, "ground_state": {"method": "r²SCAN", "program": "dft", "energy_above_hull_meV_per_atom": 36, "magnetic_order": "none"}, "notes_on_the_results": {"notes": ["The bands are r²SCAN's, corrected by a fit to HSE06's own levels at 53 k-points. Near the edges the fit misses a point that is left out of it by about 3 meV, on average.", "The bands have a gap of 2.72 eV, against a gap of 1.94 eV in r²SCAN with spin–orbit coupling.", "Within 0.3 eV of their bottom, the conduction bands have minima at Γ (one valley).", "The sums count the calculated bands' states within 1.2 eV of the band edges, with BoltzTraP2's limit on the Fermi function's argument (fd._FD_XMAX) set to 60. For the second set, our script finds the mean squared velocity at each energy in bins of 0.005 meV, on up to eight randomly shifted k-meshes.", "BoltzTraP2 interpolated the bands from 359 k-points that symmetry leaves distinct, and misses further points near the edges by about 1 meV. The crystal's lattice planes lie up to 8.3 Å apart, so each k-point near a band edge was put on a line of 12 across the zone, at right angles to those planes. As a check, the sums were repeated with lines of half as many, and with a Fourier series that is smoother from one line to the next, each time with other random shifts. That changes the given tables of Seebeck coefficients and conductivities by 1% or less, with a coefficient's size taken as at least 86 μV/K and at most 500.", "A null Seebeck coefficient at one doping is where the Fermi level would lie over 0.5 eV beyond the gap, which wasn't calculated.", "The highest power factor is sought among the dopings of 10¹⁷ to 10²¹ per cm³ that give the coefficient the carriers' own sign, and leave the Fermi level within 0.5 eV of the gap. At 600 and 900 K it is still rising at one of those limits. At 600 and 900 K its coefficient is under 100 μV/K in size, so the carriers' own conduction of heat would leave a poor thermoelectric."]}, "run_times": {"this_property": ["r²SCAN+SOC single point with band energies, 3 runs (8 atoms, 72 k-points): from 6 s (bands at 40 k-points) to 16 s (bands at 49 k-points) on 16 vCPUs, summing to 34 s.", "r²SCAN+SOC single point with band energies, 3 runs (8 atoms, 72 k-points): from 13 s (bands at 10 k-points) to 34 s (bands at 25 k-points) on 4 vCPUs (Intel Xeon), summing to 73 s.", "Gaussian-process model of a hybrid's correction to the bands, 3 runs: 1 s each on 4 vCPUs (Intel Xeon), summing to 3 s.", "HSE06+SOC single point with band energies, 2 runs (8 atoms, 36 k-points, light settings): 30 s (bands at 24 k-points) and 34 s (bands at 19 k-points) on 16 vCPUs (AMD EPYC).", "r²SCAN+SOC single point with band energies, 2 runs (8 atoms, 72 k-points): 12 s (bands at 106 k-points) and 13 s (bands at 105 k-points) on 16 vCPUs (Intel Xeon).", "BoltzTraP2, band interpolation and Boltzmann transport, 3 runs (8 atoms, 7 bands): from 10 s to 22 s (both of those: 359 irreducible k-points) on 4 vCPUs (AMD EPYC), summing to 43 s.", "BoltzTraP2, band interpolation and search for valleys (8 atoms, 7 bands, 154 irreducible k-points): 3 s on 4 vCPUs (AMD EPYC).", "Together these used 41 vCPU-minutes."]}}